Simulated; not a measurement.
{"reaction": "AsMe2(NHtBu) → AsMe2 + NHtBu", "what": "Loss of NHtBu from (tert-butylamino)dimethylarsine as a radical, in the gas", "ligands": {"Me": "methyl", "NHtBu": "tert-butylamido"}, "about": "Each species is calculated as one uncharged molecule in vacuum, in its lowest form found, whatever its form in a real solid, liquid or vapour. Molecules are chosen to fill series, and some have never been made.", "series": ["Loss of NHtBu from MMe2(NHtBu) as a radical, in the gas", "Loss of X from AsMe2X as a radical, in the gas", "Loss of NHtBu from As(NHtBu)Z2 as a radical, in the gas"], "method": {"program": "The DFT code, in Gaussian basis sets, with all electrons and scalar relativity (X2C).", "structures": "Shapes, conformers and spins were searched with the learned potential OrbMol-v2. The lowest few of each spin were then relaxed in PBE0-D3(BJ), which also gave the harmonic vibrations. That used x2c-TZVPPall on C and H, and the energies' basis on other atoms.", "energies": "Single points on those structures, each with a search for lower electronic states, in x2c-TZVPPall (quadruple zeta from K on) with added diffuse functions, and with no counterpoise correction. Open shells are unrestricted, and so is a singlet where that lowers it. Each species has the spin that is lowest in ωB97M-V, which is the main method. ωB97M(2) is a double hybrid.", "CCSD(T)": "On restricted Hartree–Fock orbitals, in x2c-TZVPPall, plus MP2's change on going to x2c-QZVPPall with added diffuse functions. Hf to Hg instead have cc-pwCVTZ-PP and cc-pwCVQZ-PP, with core potentials. The valence is correlated, with any shells just under it, and the rest is frozen. It isn't extrapolated to a complete basis.", "thermal_terms": "An ideal gas at 1 bar, of rigid rotors with PBE0-D3(BJ)'s unscaled harmonic vibrations. The entropy of modes under about 100 cm⁻¹ is damped by Grimme's formula. Only one conformer counts, so entropies and free energies of floppy molecules are rough. All the methods share these terms, and the spin–orbit shift.", "charges_and_bond_orders": "Intrinsic charges and spin populations come from the DFT code's own form of intrinsic atomic orbitals, and bond orders are Wiberg–Mayer indices in similar orbitals.", "spin_orbit_coupling": "Only degenerate radicals' first-order lowering is counted, from their PBE0 orbitals, or for a free atom from the DFT code's built-in PBE atom."}, "check_against_measurements": "This reaction counts as unchecked, as the check had too few cases like it. On 36 measured main-group bond enthalpies (nearly all to H, halogens or alkyls, and none of them to Ga or In), ωB97M-V is off by a mean of 10 kJ/mol (3.1%), and passes the marks that were set beforehand.", "check_of_the_search": "Of 139 random reactions that were searched again, with 2.5 times the effort and other random starts, 0 of 263 species and 2 of 32 saddles came out over 4 kJ/mol lower. The largest fall in a barrier was 41 kJ/mol (13%). The reaction enthalpies moved by a mean of 0.1 kJ/mol (0.04%). That leaves out 1 whose repeat hadn't ended.", "products_less_reactants": {"enthalpy_at_298_K_kJ_per_mol": {"ωB97M-V": 264.9, "PBE0-D3(BJ)": 255.9, "r²SCAN-D4": 242.6, "ωB97M(2)": 275.9, "CCSD(T)": 268.4}, "agreement": "The 5 values agree on its sign. They span 33 kJ/mol, or 13% of ωB97M-V's.", "its_parts_kJ_per_mol": {"ωB97M-V electronic energy": 277.1, "spin–orbit shift": 0.0, "PBE0-D3(BJ) zero-point energy": -14.5, "heating to 298 K": 2.3}, "PBE0-D3(BJ)_entropy_at_298_K_J_per_mol_K": 192, "ωB97M-V_Gibbs_energy_at_1_bar_kJ_per_mol": {"298 K": 208, "500 K": 168, "700 K": 128}, "D3(BJ)_dispersion's_part_of_PBE0's_value_kJ_per_mol": 17.3}, "the_broken_bond_in_PBE0-D3(BJ)": {"ligand": "NHtBu", "distances_Å": {"As–N": 1.857}, "bond_order": 0.92, "relaxed_force_constant_N_per_m": 274, "ligand's_intrinsic_charge_e": -0.29, "ligand's_Bader_charge_e": -0.49, "electronic_energy_to_part_the_unrelaxed_fragments_kJ_per_mol": 275, "their_relaxation_afterwards_kJ_per_mol": {"the rest": -1, "the ligand": -7}}, "ceilings_on_the_rate": {"method": "A rough ceiling, as no path was searched: the equilibrium constant, times the rate at which the two products would rejoin if every collision of hard spheres 5 Å across did so, and at most kT/h. A barrier to rejoining, a change of spin or the need to line up makes the real rate lower, perhaps by powers of ten. It's the forward rate alone, in the high-pressure limit, so a small molecule at a reactor's pressure can be far slower, and a surface far faster. The rates aren't checked against measurements, and an error of 10 kJ/mol changes one 8-fold at 300 °C. The methods share their entropies, whose error can be tenfold too, and isn't in the spread.", "200 °C": {"log10_of_the_rate_per_s": {"ωB97M-V": -9.3, "PBE0-D3(BJ)": -8.3, "r²SCAN-D4": -6.9, "ωB97M(2)": -10.5, "CCSD(T)": -9.7}, "spread_across_methods_in_powers_of_ten": 3.7, "in_ωB97M-V": {"set_by": "the products' parting", "ΔH_kJ_per_mol": 264, "log10_of_the_prefactor_of_exp(−ΔH/RT)_per_s": 19.8}}, "300 °C": {"log10_of_the_rate_per_s": {"ωB97M-V": -4.2, "PBE0-D3(BJ)": -3.4, "r²SCAN-D4": -2.2, "ωB97M(2)": -5.2, "CCSD(T)": -4.5}, "spread_across_methods_in_powers_of_ten": 3.0, "in_ωB97M-V": {"set_by": "the products' parting", "ΔH_kJ_per_mol": 263, "log10_of_the_prefactor_of_exp(−ΔH/RT)_per_s": 19.7}}, "400 °C": {"log10_of_the_rate_per_s": {"ωB97M-V": -0.6, "PBE0-D3(BJ)": 0.1, "r²SCAN-D4": 1.1, "ωB97M(2)": -1.5, "CCSD(T)": -0.9}, "spread_across_methods_in_powers_of_ten": 2.6, "in_ωB97M-V": {"set_by": "the products' parting", "ΔH_kJ_per_mol": 262, "log10_of_the_prefactor_of_exp(−ΔH/RT)_per_s": 19.6}}}, "species": [{"species": "AsMe2(NHtBu)", "name": "(tert-butylamino)dimethylarsine", "formula": "C6H16AsN", "spin": "singlet", "starts_relaxed": {"by the learned potential": 32, "by DFT, until clearly higher": 2}, "in_PBE0-D3(BJ)": {"bonds_to_the_centre": [{"ligand": "Me", "count": 1, "distances_Å": {"As–C": 1.955}, "bond_order": 0.96, "relaxed_force_constant_N_per_m": 252, "ligand's_intrinsic_charge_e": -0.18}, {"ligand": "Me", "count": 1, "distances_Å": {"As–C": 1.969}, "bond_order": 0.94, "relaxed_force_constant_N_per_m": 233, "ligand's_intrinsic_charge_e": -0.21}, {"ligand": "NHtBu", "count": 1, "distances_Å": {"As–N": 1.857}, "bond_order": 0.92, "relaxed_force_constant_N_per_m": 274, "ligand's_intrinsic_charge_e": -0.29}], "angles_degrees": {"C–As–C": [96], "C–As–N": [95, 101]}, "centre's_charge_e": {"intrinsic": 0.68, "Bader": 1.11}, "dipole_moment_D": 1.12, "highest_filled_level_eV": -6.48, "orbital_gap_eV": 6.26, "zero_point_energy_kJ_per_mol": 557.0, "entropy_at_298_K_J_per_mol_K": 448, "strongest_harmonic_infrared_bands_[cm⁻¹,km/mol]": [[564, 65], [1259, 96], [3036, 46], [3113, 70], [3136, 51]], "atoms_Å": "As 0.000 0.000 0.000; C -0.189 -0.395 1.905; H 0.462 0.268 2.477; H -1.222 -0.250 2.226; H 0.104 -1.428 2.084; C -0.816 1.790 0.090; H -0.148 2.460 0.635; H -1.778 1.750 0.605; H -0.959 2.179 -0.917; C -0.470 -2.295 -2.357; C -1.617 -1.381 -1.944; C -1.655 -0.158 -2.862; C -2.934 -2.140 -2.058; N -1.454 -1.025 -0.532; H 0.491 -1.784 -2.265; H -0.586 -2.610 -3.396; H -0.446 -3.181 -1.721; H -2.460 0.520 -2.570; H -0.711 0.391 -2.812; H -1.816 -0.447 -3.903; H -3.775 -1.503 -1.766; H -3.106 -2.467 -3.085; H -2.925 -3.015 -1.408; H -2.319 -0.650 -0.161"}}, {"species": "AsMe2", "name": "dimethylarsenic", "formula": "C2H6As", "spin": "doublet", "⟨S²⟩_in_ωB97M-V": 0.753, "starts_relaxed": {"by the learned potential": 16, "by DFT, until clearly higher": 1}, "in_PBE0-D3(BJ)": {"bonds_to_the_centre": [{"ligand": "Me", "count": 2, "distances_Å": {"As–C": 1.963}, "bond_order": 1.01, "relaxed_force_constant_N_per_m": 243, "ligand's_intrinsic_charge_e": -0.17}], "angles_degrees": {"C–As–C": [96]}, "centre's_charge_e": {"intrinsic": 0.34, "Bader": 0.58}, "centre's_intrinsic_spin_population": 0.99, "dipole_moment_D": 1.13, "highest_filled_level_eV": -5.79, "orbital_gap_eV": 3.56, "zero_point_energy_kJ_per_mol": 190.6, "entropy_at_298_K_J_per_mol_K": 309, "strongest_harmonic_infrared_bands_[cm⁻¹,km/mol]": [[589, 31], [912, 22], [1459, 19], [3046, 22], [3156, 14]], "atoms_Å": "As 0.000 0.000 0.000; C 1.621 -0.310 -1.063; H 2.457 0.257 -0.650; H 1.878 -1.371 -1.050; H 1.450 0.003 -2.092; C 0.733 -0.680 1.690; H -0.020 -0.608 2.472; H 1.035 -1.723 1.577; H 1.607 -0.094 1.979"}}, {"species": "NHtBu", "name": "tert-butylaminyl radical", "formula": "C4H10N", "smiles": "CC(C)(C)[NH]", "spin": "doublet", "⟨S²⟩_in_ωB97M-V": 0.754}], "run_times": ["search over shapes, conformers and spins, with the learned potential OrbMol-v2, 3 runs (9 to 24 atoms): 18 to 184 s each on 4 vCPUs (AMD EPYC, Intel Xeon).", "PBE0-D3(BJ) relaxations and vibrations, in the DFT code (24 atoms): 252 s on 8 vCPUs (AMD EPYC).", "single points in four functionals, with PBE0's charges and bond orders, in the DFT code (24 atoms): 135 s on 8 vCPUs (AMD EPYC).", "PBE0-D3(BJ) relaxations and vibrations, in the DFT code, 2 runs (9 to 15 atoms): 40 to 48 s each on 4 vCPUs (AMD EPYC).", "single points in four functionals, with PBE0's charges and bond orders, in the DFT code, 2 runs (9 to 15 atoms): 40 to 65 s each on 4 vCPUs (AMD EPYC).", "CCSD(T) in a triple-zeta basis, and MP2 in a quadruple-zeta one, in the DFT code (24 atoms): 466 s on 32 vCPUs (AMD EPYC).", "CCSD(T) in a triple-zeta basis, and MP2 in a quadruple-zeta one, in the DFT code (9 atoms): 69 s on 8 vCPUs (AMD EPYC).", "CCSD(T) in a triple-zeta basis, and MP2 in a quadruple-zeta one, in the DFT code (15 atoms): 133 s on 16 vCPUs (AMD EPYC).", "PBE0-D3(BJ) single points of the two unrelaxed fragments, in the DFT code (9 atoms): 10 s on 8 vCPUs (AMD EPYC)."]}